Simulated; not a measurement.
{"formula": "RbF", "space_group": "Fm-3m", "property": "sound speeds, the Debye temperature, and rough estimates of the thermal conductivity", "method": {"name": "Christoffel's equation for sound, starting from the crystal as relaxed in vdW-DF2", "program": "VASP 6.6.1", "run_in": "vdW-DF2", "by_quantity": ["Debye temperature, longitudinal speed of sound, transverse speed of sound: vdW-DF2, from the elastic constants"], "in_general": "The elastic constants, from strained cells in the ground state's own method, give the speeds and the Debye temperature. Cahill's model gives the conductivity of a glass, and Slack's formula a rough one for the crystal, with no scattering calculated and the anharmonicity guessed from Poisson's ratio. In our test on 51 measured crystals, with r²SCAN's elastic constants, Slack's was typically off by a factor of 2.6, either way. The ground state's own program gives the stresses. Our own scripts fit the elastic constants to them, and apply the published formulas."}, "structure": {"cell": {"a": 5.732}, "sites": [["Rb", "4a", 0, 0, 0], ["F", "4b", 0.5, 0.5, 0.5]], "relaxed_in": "vdW-DF2", "starting_structure": "a measured one from the Crystallography Open Database"}, "values": {"longitudinal_sound_speed_of_a_polycrystal_in_km/s": 3.64, "shear_sound_speed_of_a_polycrystal_in_km/s": 2.02, "Debye_mean_of_the_sound_speeds_in_km/s": 2.2, "highest_sound_speed_in_any_direction_in_km/s": 4.14, "lowest_sound_speed_in_any_direction_in_km/s": 1.67, "acoustic_impedance_of_a_polycrystal_in_MRayl": 13.4, "Debye_temperature_from_the_elastic_constants_in_K": 229, "least_lattice_thermal_conductivity_at_300_K_by_Cahill's_model_in_W/(m_K)": 0.5, "lattice_thermal_conductivity_at_300_K_by_Slack's_formula_in_W/(m_K)": 4.4}, "notes_on_the_results": {"notes": ["Sound, from the elastic constants by VASP's vdW-DF2: in a polycrystal 3.64 km/s lengthwise and 2.02 in shear, from a bulk modulus of 28.9 GPa, a shear modulus of 15.0 GPa and a density of 3.69 g/cm³. Its acoustic impedance is 13.4 MRayl.", "The three waves' speeds in km/s are 4.14, 1.67 and 1.67 along a. Over all directions they range from 1.67 to 4.14.", "Debye temperature: 229 K, from a mean speed of 2.20 km/s, which is over the single crystal's directions and weights the slowest waves most.", "Cahill's model gives 0.50 W/(m K) at 300 K for the conductivity that its lattice would have as a glass, which is roughly the least that it could have.", "Slack's formula gives 4.4 W/(m K) at 300 K, for 2 atoms in the primitive cell and a Grüneisen parameter of 1.65, which is only guessed from Poisson's ratio, 0.28. No scattering of phonons was calculated."]}, "run_times": {"this_calculation": ["The learned potential PET-OMat, finite-difference Hessian to precondition DFT's relaxation, 2 runs (2 atoms): 1 s each on 4 vCPUs (AMD EPYC).", "VASP, vdW-DF2 relaxation in a fixed cell for the elastic constants, 2 runs (2 atoms, 7×7×7 k-mesh, 1 step): 18 to 24 s each on 16 vCPUs (AMD EPYC).", "Together these used 11 vCPU-minutes."]}}